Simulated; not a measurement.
{"material": "amorphous Sn₇₁Mg₂₂Ga₇ oxide", "family": "amorphous oxide semiconductors", "design": {"base": "Sn", "second": "Mg", "second_percent": 22, "third": "Ga", "third_percent": 7, "fourth": null, "fourth_percent": 0}, "nominal_atomic_percent": {"Ga": 2.55, "Mg": 8.01, "O": 63.57, "Sn": 25.87}, "method": "One cell of this glass, which learned potentials quenched from the melt and DFT then relaxed. One cell's values scatter about the glass's. Springs kept the hot anions from pairing. So fast a quench leaves more disorder than a real glass has, and the composition may really crystallise or unmix. VASP then calculated the cells in r²SCAN+rVV10 at one k-point, without spin. A cell counts as relaxed if no force is over 0.15 eV/Å. A learned potential proposes how the ions follow a strain or a field, and directions in which it slides are pinned. That can leave one cell's modulus a fifth too high. The moduli are Voigt's averages, an upper bound. Neighbours are counted within 1.32 times the cation's usual distance to its three nearest anions, and their means are over the cations. The mean bond length averages each kind of bond's median. The formation energy is from the elements' crystals and molecules, whose runs had their own cutoff and k-meshes, with no correction. The electrons' responses are plain r²SCAN's. ε∞ is from our DFT code, by perturbation theory on a 3×3×3 mesh, with the cells as VASP had relaxed them. The ions' part of κ is VASP's, with Born charges from a finite field at one k-point. The spectrum is VASP's, of independent electrons on a 3×3×3 mesh, with the empty bands raised by HSE06's shift. Tauc's line is fitted where α is 30,000 to 200,000 per cm, and no gap is given where it ends well below the cells' lowest transitions. The index is at 633 nm, from our DFT code's ε∞, with that spectrum's dispersion.", "check_against_measurements": {"summary": "Against measurements on dense films and bulk glasses of oxides and oxynitrides, this method's mean error, and its root-mean-square error in a change, were: density 1% low and 5% (45 cases); Young's modulus 18% low and 21% (29 cases); index 1% high and 3% (34 cases); dielectric constant κ 3% low and 37% (76 cases); Tauc gap 13% low and 23% (31 cases, and 1 with no value). Over amorphous materials of all sorts, they were 1% high and 2% for 50 bond lengths, and 1% high and 13% for 53 coordination numbers. No formation energy or thermal conductivity was compared. Those cases had ε∞ from VASP's finite field at one k-point, so the index and κ with our DFT code's ε∞ haven't been compared with measurements.", "properties": {"density": {"bar": "met", "least_change_taken_as_resolved": "12%"}, "Young's modulus": {"bar": "missed, with an error in a change of 21% (23% among films), against a bar of 11% and 64% for predicting no change", "least_change_taken_as_resolved": "26%"}, "refractive index": {"bar": "missed, with an error in a change of 4.1% among films, against a bar of 3.5% and 19% for predicting no change", "least_change_taken_as_resolved": "7%"}, "dielectric constant κ": {"bar": "missed, with an error in a change of 37% (45% among films), against a bar of 15% and 90% for predicting no change", "least_change_taken_as_resolved": "57%"}, "mean bond length": {"bar": "missed, with an error in a change of 2.7% among films, against a bar of 2% and 22% for predicting no change", "least_change_taken_as_resolved": "4%"}, "mean coordination number": {"bar": "missed, with an error in a change of 13% (15% among films), against a bar of 10% and 69% for predicting no change", "least_change_taken_as_resolved": "17%"}}}, "atoms_in_the_cell": {"Ga": 2, "Mg": 8, "O": 63, "Sn": 26}, "density_g_per_cm3": 5.956, "youngs_modulus_gpa": 132.896, "mean_coordination": 5.583, "mean_bond_length_angstrom": 2.051, "formation_energy_ev_per_atom": -1.967, "static_dielectric_constant": 13.234, "refractive_index": 2.037, "bulk_modulus_gpa": 112.19, "shear_modulus_gpa": 51.013, "electronic_dielectric_constant": 3.981, "hse06_gap_between_levels_at_gamma_ev": 2.698, "failures": [], "structure_from_the_learned_potential": {"cubic_cell_side_angstrom": 10.748, "positions_angstrom": {"Ga": [[5.497, 5.3, 1.904], [0.004, 0.476, 6.258]], "Mg": [[6.071, 9.006, 5.842], [1.279, 2.729, 3.134], [3.939, 4.112, 10.019], [10.424, 5.759, 2.834], [6.727, 3.406, 3.402], [10.498, 7.876, 5.642], [10.744, 8.415, 0.653], [2.559, 9.875, 9.834]], "O": [[7.464, 5.748, 9.875], [7.666, 8.846, 9.612], [2.639, 1.317, 2.762], [3.629, 7.65, 2.186], [4.634, 5.365, 8.558], [9.744, 10.125, 1.038], [1.796, 3.443, 1.232], [6.778, 2.439, 6.85], [7.221, 10.161, 7.389], [10.421, 5.32, 9.169], [0.968, 9.007, 2.565], [1.295, 0.43, 10.582], [1.401, 6.525, 4.01], [9.328, 4.551, 6.411], [6.935, 7.609, 4.762], [8.125, 1.989, 0.379], [8.111, 1.96, 3.703], [8.799, 7.359, 6.916], [6.753, 9.254, 2.266], [4.23, 3.247, 6.884], [5.978, 3.421, 9.759], [3.908, 10.196, 8.354], [0.03, 4.094, 4.062], [1.882, 8.16, 10.474], [3.864, 10.601, 0.416], [6.672, 6.706, 1.904], [3.341, 5.676, 5.873], [2.511, 3.612, 4.493], [0.124, 1.127, 4.525], [9.955, 9.631, 6.485], [5.412, 8.399, 10.668], [9.422, 6.866, 4.195], [2.141, 5.472, 9.798], [7.976, 4.518, 4.313], [9.305, 0.316, 8.957], [6.135, 5.351, 6.373], [3.342, 0.749, 5.851], [9.558, 4.523, 1.171], [6.3, 0.686, 9.533], [5.338, 5.075, 3.657], [0.862, 6.189, 1.288], [1.45, 9.117, 5.323], [9.039, 7.535, 1.363], [10.692, 1.664, 1.933], [0.674, 6.404, 6.707], [5.769, 8.044, 7.634], [0.002, 2.767, 9.777], [10.423, 8.236, 9.233], [1.448, 0.396, 7.468], [5.923, 10.645, 4.765], [9.566, 1.92, 6.714], [4.054, 8.353, 5.658], [8.906, 9.771, 3.687], [4.263, 5.489, 0.637], [8.325, 3.306, 8.784], [1.209, 3.482, 6.976], [6.631, 3.818, 1.499], [4.293, 2.709, 0.827], [2.658, 7.86, 7.922], [3.005, 2.429, 9.345], [5.218, 2.527, 4.234], [5.804, 0.814, 2.137], [3.825, 9.761, 3.37]], "Sn": [[10.061, 1.063, 0.02], [10.165, 3.663, 8.001], [2.697, 2.07, 7.441], [2.836, 9.647, 6.694], [5.97, 3.973, 7.851], [5.784, 9.559, 8.955], [8.015, 4.045, 10.731], [0.531, 4.473, 0.125], [4.353, 4.13, 5.039], [2.711, 6.662, 0.695], [8.023, 7.86, 3.101], [7.965, 6.05, 5.659], [1.012, 6.85, 8.659], [2.454, 8.248, 3.797], [7.283, 0.19, 3.394], [8.949, 9.019, 8.08], [4.806, 9.346, 1.651], [7.369, 7.39, 0.154], [9.26, 3.068, 4.94], [10.62, 10.646, 2.857], [2.654, 1.627, 0.696], [7.776, 1.31, 8.097], [6.021, 1.883, 0.415], [4.309, 6.786, 7.203], [4.184, 0.883, 4.009], [1.404, 5.035, 5.425]]}}, "structure_relaxed_by_dft": {"cubic_cell_side_angstrom": 10.728, "positions_angstrom": {"Ga": [[5.478, 5.29, 1.907], [0.005, 0.472, 6.252]], "Mg": [[6.062, 8.992, 5.829], [1.288, 2.737, 3.12], [3.928, 4.097, 9.999], [10.398, 5.744, 2.825], [6.725, 3.404, 3.398], [10.473, 7.869, 5.632], [0.005, 8.4, 0.661], [2.543, 9.862, 9.805]], "O": [[7.446, 5.73, 9.861], [7.645, 8.827, 9.599], [2.615, 1.303, 2.758], [3.633, 7.618, 2.19], [4.628, 5.359, 8.549], [9.715, 10.102, 1.046], [1.793, 3.448, 1.229], [6.771, 2.442, 6.816], [7.202, 10.138, 7.363], [10.39, 5.317, 9.146], [0.981, 8.994, 2.567], [1.28, 0.424, 10.564], [1.415, 6.504, 3.992], [9.336, 4.541, 6.382], [6.928, 7.594, 4.757], [8.105, 1.971, 0.383], [8.093, 1.95, 3.701], [8.788, 7.327, 6.922], [6.741, 9.234, 2.251], [4.241, 3.233, 6.883], [5.949, 3.405, 9.742], [3.901, 10.189, 8.333], [0.045, 4.091, 4.044], [1.886, 8.151, 10.46], [3.862, 10.579, 0.403], [6.666, 6.69, 1.91], [3.331, 5.659, 5.872], [2.517, 3.592, 4.491], [0.106, 1.158, 4.522], [9.925, 9.609, 6.472], [5.389, 8.365, 10.642], [9.416, 6.855, 4.189], [2.132, 5.462, 9.768], [7.991, 4.509, 4.284], [9.281, 0.312, 8.934], [6.136, 5.34, 6.36], [3.329, 0.75, 5.835], [9.535, 4.518, 1.175], [6.287, 0.688, 9.505], [5.339, 5.076, 3.669], [0.85, 6.188, 1.278], [1.435, 9.119, 5.31], [9.027, 7.52, 1.357], [10.666, 1.674, 1.925], [0.684, 6.403, 6.689], [5.743, 8.039, 7.611], [10.71, 2.766, 9.759], [10.412, 8.24, 9.217], [1.445, 0.391, 7.466], [5.917, 10.625, 4.757], [9.539, 1.913, 6.71], [4.03, 8.333, 5.625], [8.9, 9.751, 3.689], [4.247, 5.468, 0.633], [8.292, 3.315, 8.763], [1.209, 3.472, 6.971], [6.615, 3.807, 1.499], [4.279, 2.703, 0.841], [2.647, 7.858, 7.91], [2.995, 2.418, 9.331], [5.212, 2.524, 4.218], [5.788, 0.81, 2.138], [3.815, 9.745, 3.356]], "Sn": [[10.027, 1.055, 0.016], [10.138, 3.659, 7.984], [2.7, 2.065, 7.427], [2.828, 9.63, 6.681], [5.979, 3.973, 7.843], [5.764, 9.544, 8.943], [7.996, 4.026, 10.719], [0.524, 4.468, 0.121], [4.355, 4.12, 5.042], [2.704, 6.647, 0.693], [8.015, 7.85, 3.096], [7.962, 6.029, 5.644], [1.001, 6.842, 8.639], [2.464, 8.226, 3.807], [7.273, 0.185, 3.381], [8.924, 9.0, 8.068], [4.789, 9.318, 1.641], [7.354, 7.371, 0.158], [9.266, 3.046, 4.916], [10.611, 10.633, 2.852], [2.641, 1.623, 0.694], [7.758, 1.304, 8.059], [5.999, 1.869, 0.413], [4.292, 6.773, 7.195], [4.176, 0.885, 3.994], [1.404, 5.023, 5.413]]}}, "run_times": ["r²SCAN response to a field in our DFT code, 4 runs (99 to 101 atoms): 26 to 29 s each on one H100."]}